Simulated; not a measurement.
{"formula": "TlYTe2", "space_group": "R-3m", "property": "band gap", "method": {"name": "HSE06, without phonons or spin–orbit coupling, but for the values that name the coupling", "program": "dft", "known_error": "In our tests on 150 semiconductors to which it gave 1 to 4 eV, HSE06 missed the measured gap by 0.3 eV on average, and was up to about 1 eV too narrow in ionic ones."}, "notes": ["The change that spin–orbit coupling makes to the gap is from HSE06 made self-consistent with it.", "In our tests on 16 gaps under 4 eV, HSE06 with the coupling was 0.2 eV narrower than measured on average, and it can be 1 eV narrower in an ionic crystal.", "Coordinates of k are in the reciprocal axes of the conventional cell."], "structure": {"cell": {"a": 4.414, "c": 24.259}, "sites": [["Tl", "3a", 0, 0, 0], ["Y", "3b", 0, 0, 0.5], ["Te", "6c", 0, 0, 0.2386]], "relaxed_in": "r²SCAN+rVV10", "starting_structure": "a calculated one from the Materials Project"}, "values": {"band_gap_eV": 1.01, "gap_type": "indirect", "valence_top_at": "zone-boundary point k = (0, 0, 1.5)", "conduction_bottom_at": "zone-boundary point k = (0, 0.5, 1)", "least_direct_gap_eV": 1.9, "least_direct_gap_at": "zone-boundary point k = (0, 0, 1.5)", "band_gap_with_spin_orbit_eV": 0.88, "least_direct_gap_with_spin_orbit_eV": 1.71}, "ground_state": {"method": "r²SCAN+rVV10", "program": "dft", "energy_above_hull_meV_per_atom": 0, "band_gap_eV": 0.77, "band_gap_with_spin_orbit_eV": 0.66, "magnetic_order": "none"}, "run_times": {"this_property": ["HSE06 single point with band energies, 2 runs (4 atoms): 9 s (108 k-points, bands at 2 k-points) and 9 s (32 k-points, bands at 1 k-point) on 16 vCPUs (AMD EPYC).", "HSE06+SOC single point with band energies (4 atoms, 32 k-points, bands at 1 k-point): 39 s on 16 vCPUs (AMD EPYC).", "Together these used 15 vCPU-minutes."]}}